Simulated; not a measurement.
{"formula": "ScAuAl", "space_group": "P-62m", "property": "plasma frequency and Fermi velocity", "method": {"name": "r²SCAN", "program": "The DFT code and BoltzTraP2 26.3.1", "known_error": "In our tests on 28 metals, its plasma frequencies missed the measured ones by 13% in the median and were mostly too high, most of all in the magnets Fe and FeSn, at 1.7 and 2.6 times the measured."}, "notes": ["BoltzTraP2 interpolated the bands from 273 irreducible k-points. The sums over the Fermi surface are at 300 K, without spin–orbit coupling. The plasma frequency is Drude's, unscreened. All electrons are taken to have one mean free path λ, which isn't calculated. Correlations that make electrons heavier are left out."], "structure": {"cell": {"a": 7.081, "c": 3.824}, "sites": [["Sc", "3f", 0.41, 0, 0], ["Au", "1a", 0, 0, 0], ["Au", "2d", "1/3", "2/3", 0.5], ["Al", "3g", 0.747, 0, 0.5]], "relaxed_in": "r²SCAN", "starting_structure": "a calculated one from the Open Quantum Materials Database"}, "values": {"plasma_frequency_eV": 3.88, "rms_fermi_velocity_1e5_m_per_s": 5.34, "resistivity_times_mean_free_path_1e-16_ohm_m2": 17.9, "lowest_plasma_frequency_eV": 2.51, "highest_plasma_frequency_eV": 5.71, "resistivity_times_mean_free_path_along_best_axis_1e-16_ohm_m2": 8.29, "resistivity_times_mean_free_path_along_worst_axis_1e-16_ohm_m2": 42.9}, "ground_state": {"method": "r²SCAN", "program": "dft", "energy_above_hull_meV_per_atom": 0, "magnetic_order": "none"}, "notes_on_the_results": {"notes": ["The plasma frequency is 2.51 eV in the ab plane and 5.71 along c, with a root mean square of 3.88. On their own k-mesh, these sums have 0.37 states per eV and atom at the Fermi level.", "The resistivity times λ is 42.9 × 10⁻¹⁶ Ω m² in the ab plane and 8.29 along c, with a harmonic mean of 17.9."]}, "run_times": {"this_property": ["r²SCAN single point with band energies (9 atoms, 360 k-points, bands at 56 k-points): 17 s on 4 vCPUs (AMD EPYC).", "r²SCAN single point with band energies, 4 runs (9 atoms, 360 k-points): from 9 s (bands at 126 k-points) to 19 s (bands at 320 k-points) on 16 vCPUs (AMD EPYC), summing to 52 s.", "BoltzTraP2, band interpolation and Boltzmann transport, 3 runs (9 atoms): from 5 s (6 bands, 126 irreducible k-points) to 8 s (6 bands, 273 irreducible k-points) on 4 vCPUs (AMD EPYC), summing to 19 s.", "Together these used 16 vCPU-minutes."]}}